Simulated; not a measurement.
{"formula": "Sc4AgAu5", "space_group": "P4/mmm", "property": "relaxed structure and formation energy", "method": {"name": "r²SCAN", "program": "our DFT code", "known_error": "On alloys and other crystals with few anions or none in our tests, it missed measured formation enthalpies by 0.05 eV per atom and volumes by 1.5% on average. Its competing phases and elements may have used any of our builds. Put on one zero, their energies agreed within 0.13 meV per atom in nine of ten, but about one magnetic run in fifty ended in another state."}, "notes": ["A learned potential took the relaxation's first steps, and DFT finished it. No distortion of lower symmetry was looked for, except any that an order of spins or orbitals brings, so the crystal may be unstable against one.", "The values with spin–orbit coupling rest on a further run, with no atom moved. All the others leave it out. In our tests on six compounds, our DFT code and VASP differed by 0.01 eV per atom on average in the coupling's effect on the formation energy.", "The hull is built from a list of measured and predicted phases of these elements, in the same method. Most of those were relaxed by a learned potential and then loosely by DFT, which in a few left the potential's cell as it was.", "In our tests the cohesive energies of 22 transition metals missed by 0.4 eV per atom on average, and a compound carries its elements' errors in proportion.", "The states at the Fermi level are averaged over about 0.1 eV.", "A label such as Sc1 counts that element's sites, in the structure's order.", "The formation energy is relative to hcp Sc (ferromagnetic in r²SCAN, unlike the real metal; the moments lower that metal by about 40 meV per Sc atom), fcc Ag and fcc Au.", "Our list of phases has no other structure of this formula, so none was compared."], "values": {"formation_energy_eV_per_atom": -0.742, "energy_above_hull_meV_per_atom": 51, "cohesive_energy_eV_per_atom": 4.35, "band_gap_eV": 0.0, "states_at_fermi_level_per_eV_per_atom": 0.5, "unenhanced_sommerfeld_coefficient_mJ_per_K2_per_mol_of_atoms": 1.19, "density_g_per_cm3": 11.16, "volume_Å3_per_atom": 18.94, "magnetic_order": "none", "formation_energy_with_spin_orbit_eV_per_atom": -0.767, "band_gap_with_spin_orbit_eV": 0.0, "states_at_fermi_level_with_spin_orbit_per_eV_per_atom": 0.53, "dimensions_of_bonding": 3, "is_polar": false, "nearest_neighbours_Å": {"Sc–Au": 2.85, "Ag–Au": 2.88}, "neighbours": {"Sc1": "8 Au (4 at 2.85 and 4 at 2.97 Å), 1 Ag at 3.12 Å and 5 Sc at 3.40 Å", "Sc2": "8 Au (4 at 2.91 and 4 at 2.93 Å) and 6 Sc (1 at 3.37 and 5 at 3.40 Å)", "Ag": "8 Au at 2.88 Å, 2 Sc at 3.12 Å and 4 Ag at 3.40 Å", "Au1": "8 Sc at 2.93 Å and 6 Au (2 at 3.34 and 4 at 3.40 Å)", "Au2": "4 Sc at 2.85 Å, 4 Ag at 2.88 Å and 2 Au at 3.18 and 3.28 Å", "Au3": "8 Sc (4 at 2.91 and 4 at 2.97 Å) and 6 Au (1 at 3.28, 1 at 3.34 and 4 at 3.40 Å)"}, "lowest_mixture_of_other_formulas": [{"formula": "Sc2AgAu3", "space_group": "P4mm", "share_of_atoms": 0.6, "formation_energy_eV_per_atom": -0.749, "structure_is_from": "OQMD"}, {"formula": "ScAu", "space_group": "Cmcm", "share_of_atoms": 0.4, "formation_energy_eV_per_atom": -0.86, "structure_is_by_analogy": true}], "energy_above_that_mixture_meV_per_atom": 51}, "structure": {"cell": {"a": 3.396, "c": 16.42}, "sites": [["Sc", "2g", 0, 0, 0.1903], ["Sc", "2g", 0, 0, 0.3973], ["Ag", "1a", 0, 0, 0], ["Au", "1d", 0.5, 0.5, 0.5], ["Au", "2h", 0.5, 0.5, 0.0968], ["Au", "2h", 0.5, 0.5, 0.2967]], "relaxed_in": "r²SCAN", "before_relaxation": {"source": "a calculated one from the Alexandria database", "space_group": "P4/mmm", "cell": {"a": 3.418, "c": 16.528}, "sites": [["Sc", "2g", 0, 0, 0.1909], ["Sc", "2g", 0, 0, 0.3974], ["Ag", "1a", 0, 0, 0], ["Au", "1d", 0.5, 0.5, 0.5], ["Au", "2h", 0.5, 0.5, 0.098], ["Au", "2h", 0.5, 0.5, 0.2971]]}}, "notes_on_the_results": {"notes": ["The ScAu in the mixture lies 5 meV per atom below a measured form, which is in space group Pm-3m (COD 1510291).", "No lower state came from starting with parallel or opposed spins."]}, "run_times": {"relaxation_and_ground_state": ["The learned potential PET-MAD, first guess at the structure, which DFT may not use (10 atoms): 12 s on 4 vCPUs (AMD EPYC).", "Our DFT code, r²SCAN single point, 9 runs (10 atoms): from 13 s (256 k-points, light settings) to 50 s (256 k-points, spin-polarised, light settings) on 4 vCPUs (Intel Xeon), summing to 3.9 min.", "Our DFT code, r²SCAN single point, 2 runs (20 atoms, 128 k-points, spin-polarised, light settings): 21 to 23 s each on 16 vCPUs (Intel Xeon).", "Our DFT code, r²SCAN relaxation (10 atoms, 256 k-points, 5 steps): 6 s on 16 vCPUs (AMD EPYC).", "Our DFT code, r²SCAN single point with band energies (10 atoms, 256 k-points, bands at 141 k-points): 19 s on 16 vCPUs (Intel Xeon).", "Our DFT code, r²SCAN single point with density of states (10 atoms, 98 k-points, 784-point k-mesh for the density of states): 27 s on 4 vCPUs (Intel Xeon).", "Our DFT code, r²SCAN+SOC single point with density of states (10 atoms, 98 k-points, 784-point k-mesh for the density of states): 22 s on 16 vCPUs (Intel Xeon).", "Together these used 42 vCPU-minutes."]}}